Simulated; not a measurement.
{"material": "NbO on InAlAs₂(110)", "family": "metallic compounds on III–V and II–VI semiconductors", "design": {"semiconductor": "InAlAs2", "face": "(110)", "contact": "NbO"}, "name": "NbO on InAlAs₂(110)", "semiconductor": "InAlAs2", "semiconductor_face": "(110)", "contact": "NbO", "contact_structure": "relaxed from COD 1010410", "contact_space_group": "Pm-3m", "spin": "none, so any magnetic order is left out", "terminating_element": null, "segregated_element": null, "method": "Periodic cells of alternating semiconductor and contact, each with two interfaces and its own orientation of the contact, which takes the strain. The learned potential PET-MAD chose each cell's endings and arrangement. Our DFT code then relaxed all but the semiconductor's middle in r²SCAN (PAW, 480 eV). A barrier joins r²SCAN's Fermi level to the bulk's HSE06 band edges through the electrostatic potential in that middle, with spin–orbit coupling in the valence edge. It and the interface energy are means of the cell's two interfaces. The interface energy is against the bulk semiconductor and the strained contact, whose strain energy is the learned potential's, at the chemical potentials given, which are in the middle of any range that is left free, and against the pure element for any added atoms. That with no reservoir has each cell at the potentials that favour it least, of those that the two crystals allow with the difference between the two mixed elements held as given. A relaxation has settled once its forces are under 0.12 eV/Å and the next step promises under 0.03 eV, or once they are under 0.35 eV/Å and two steps have gained under 0.03 eV.", "check_against_measurements": {"summary": "This method failed its comparison with measurements on such contacts. Against 47 published barriers of cleanly laid contacts on III–V crystals, nearly all pure metals and two on an antimony-covered face, it was 0.30 eV off (root mean square), and 0.19 eV too low on average. The difference between two contacts on one crystal was 0.22 eV off, which is worse than the 0.17 eV of predicting none, though the difference between two semiconductors under one metal did beat that. These compounds, the ordered alloys and interface energies are unchecked. So these values are this method's, and aren't known to be a real contact's.", "properties": {}}, "notes": ["arsenic's chemical potential is against its layers as r²SCAN relaxed them, which lie much further apart than in grey arsenic", "every interface is clean and at 0 K; the search lets the outer 3 to 4 Å of each crystal mix, which for a reactive metal can take up most or all of the contact, as that may be only 11 Å thick", "the search is short and can miss the lowest arrangement, and the barriers have no image lowering or band bending", "the k-mesh is shifted to leave out the zone's centre, so states at a band's very edge aren't sampled; a negative barrier means that the Fermi level lies in the band, and its size is rough", "VASP supplied the band edges' small steps from the k-mesh to the true extrema, and the spin–orbit shift", "the two mixed elements' chemical potentials differ as the energies of formation of InAs and AlAs do, or as nearly as the contact allows", "InAlAs₂ is an ordered crystal, which stands for the alloy with equal parts"], "caution": "Some of these results are doubtful; see the notes after them.", "electron_barrier_eV": 0.75, "hole_barrier_eV": 0.61, "hse06_band_gap_eV": 1.36, "interface_energy_J_per_m2": -0.28, "interface_energy_with_no_reservoir_J_per_m2": 2.01, "values_are": "means over the cells", "cells_without_a_result": 0, "barrier_standard_error_eV": 0.31, "barrier_standard_error_is": "from the difference between a cell's two interfaces", "chemical_potentials_against_the_elements_eV": {"In": -0.37, "Al": -0.85, "As": -0.37, "Nb": -2.22, "O": -2.22}, "cells": [{"contact_face": "(110)", "contact_strains_percent": [-1.1, -1.5], "area_angstrom2": 49.0, "formula": "Al11As24In12Nb22O29", "electron_barrier_eV": 0.7, "hole_barrier_eV": 0.66, "interface_energy_J_per_m2": -0.44, "rough_electron_barriers_at_the_semiconductors_upper_and_lower_faces_from_the_field_in_its_middle_eV": [0.1, 1.29], "depth_of_the_deepest_atom_whose_bonding_differs_from_the_bulks_angstrom": 4.6, "k_mesh": [4, 4, 1], "largest_force_eV_per_angstrom": 0.094, "relaxation_settled": true, "thickest_mixed_layer_angstrom": 3.1, "contact_atoms": 51, "contact_atoms_over_3.6_angstrom_from_the_semiconductors": 31, "structure_from_the_learned_potential": {"lattice_angstrom": [[4.156, 5.901, 0.0], [-4.156, 5.901, 0.0], [-0.475, -2.84, 37.375]], "species": ["O", "Nb", "O", "O", "Nb", "Nb", "Nb", "O", "O", "O", "Nb", "As", "As", "Nb", "O", "O", "Al", "O", "In", "As", "O", "As", "In", "Al", "Al", "As", "As", "As", "As", "In", "In", "Al", "As", "Al", "As", "As", "As", "In", "In", "Al", "As", "Al", "As", "As", "As", "In", "In", "Al", "As", "Al", "As", "As", "As", "In", "In", "Al", "Al", "As", "As", "In", "In", "As", "As", "O", "O", "O", "O", "Nb", "Nb", "Nb", "Nb", "O", "O", "O", "O", "O", "O", "O", "Nb", "Nb", "Nb", "Nb", "O", "O", "Nb", "Nb", "Nb", "Nb", "O", "O", "O", "O", "Nb", "Nb", "O", "O", "Nb", "Nb"], "cartesian_positions_angstrom": [[2.557, 5.903, -14.833], [0.573, 5.866, -14.545], [-1.61, 8.723, -14.6], [-1.606, 3.022, -14.569], [-3.78, 5.875, -14.486], [0.524, 8.842, -14.456], [0.428, 2.966, -14.427], [-1.609, 5.902, -14.458], [1.003, 4.458, -13.166], [0.021, 10.268, -13.12], [-1.64, 7.306, -12.858], [-0.088, 1.39, -12.336], [1.303, 7.486, -12.242], [2.645, 4.881, -11.928], [-1.541, 8.861, -11.675], [-1.559, 5.911, -11.59], [-0.071, 6.136, -10.752], [1.007, 4.791, -10.532], [1.941, 8.733, -9.676], [-0.001, 10.584, -9.529], [-0.237, 6.856, -9.21], [0.278, 3.792, -9.126], [-1.513, 8.573, -8.83], [0.041, 5.91, -7.592], [-0.061, 11.764, -7.303], [2.125, 7.289, -7.358], [-2.102, 6.967, -6.924], [0.0, 10.455, -5.194], [0.0, 4.554, -5.194], [2.078, 2.951, -5.194], [2.078, 8.852, -5.194], [4.156, 5.901, -3.117], [-2.078, 7.249, -3.117], [0.0, 5.901, -3.117], [2.078, 7.249, -3.117], [0.0, 10.455, -1.039], [0.0, 4.554, -1.039], [2.078, 2.951, -1.039], [2.078, 8.852, -1.039], [4.156, 5.901, 1.039], [-2.078, 7.249, 1.039], [0.0, 5.901, 1.039], [2.078, 7.249, 1.039], [0.0, 10.455, 3.117], [0.0, 4.554, 3.117], [2.078, 2.951, 3.117], [2.078, 8.852, 3.117], [4.156, 5.901, 5.194], [-2.078, 7.249, 5.194], [0.0, 5.901, 5.194], [2.078, 7.249, 5.194], [-0.002, 10.438, 7.251], [-0.002, 4.54, 7.268], [2.075, 8.834, 7.284], [-2.081, 8.833, 7.283], [-0.008, 11.8, 9.29], [-0.008, 5.882, 9.327], [-2.084, 7.218, 9.395], [2.07, 7.218, 9.395], [-2.109, 9.043, 11.254], [2.11, 9.04, 11.256], [0.002, 10.503, 11.357], [0.001, 4.724, 11.478], [1.826, 2.858, 13.524], [-1.834, 2.857, 13.524], [-2.305, 6.031, 13.737], [2.293, 6.028, 13.742], [-0.008, 11.434, 13.902], [-0.003, 3.426, 13.923], [2.364, 7.442, 15.054], [-2.38, 7.438, 15.051], [-0.01, 10.297, 15.416], [-0.012, 4.626, 15.401], [-0.005, 7.47, 15.447], [-2.08, 6.046, 16.786], [2.067, 6.037, 16.8], [2.064, 8.903, 16.781], [-2.078, 8.919, 16.802], [-0.003, 3.008, 16.745], [-0.006, 11.933, 16.768], [-0.007, 8.997, 16.924], [-0.004, 5.931, 16.911], [-0.001, 7.468, 18.364], [-0.024, 1.576, 18.334], [2.083, 4.52, 18.308], [-2.085, 4.512, 18.285], [0.009, 5.974, 19.836], [-0.032, 11.916, 19.912], [-2.09, 8.895, 19.772], [2.076, 8.975, 19.826], [-2.099, 5.964, 19.76], [2.069, 6.039, 19.827], [-0.008, 8.975, 19.823], [-0.003, 3.004, 19.909], [0.013, 4.542, 21.353], [-0.021, 10.434, 21.378], [-2.109, 7.37, 21.33], [2.134, 7.535, 21.427]]}, "structure_relaxed_in_r2scan": {"lattice_angstrom": [[4.156, 5.901, 0.0], [-4.156, 5.901, 0.0], [-0.497, -2.93, 37.299]], "species": ["O", "Nb", "O", "O", "Nb", "Nb", "Nb", "O", "O", "O", "Nb", "As", "As", "Nb", "O", "O", "Al", "O", "In", "As", "O", "As", "In", "Al", "Al", "As", "As", "As", "As", "In", "In", "Al", "As", "Al", "As", "As", "As", "In", "In", "Al", "As", "Al", "As", "As", "As", "In", "In", "Al", "As", "Al", "As", "As", "As", "In", "In", "Al", "Al", "As", "As", "In", "In", "As", "As", "O", "O", "O", "O", "Nb", "Nb", "Nb", "Nb", "O", "O", "O", "O", "O", "O", "O", "Nb", "Nb", "Nb", "Nb", "O", "O", "Nb", "Nb", "Nb", "Nb", "O", "O", "O", "O", "Nb", "Nb", "O", "O", "Nb", "Nb"], "cartesian_positions_angstrom": [[2.562, 5.844, -14.738], [0.558, 5.844, -14.512], [-1.582, 8.687, -14.595], [-1.585, 2.991, -14.542], [-3.75, 5.84, -14.489], [0.554, 8.776, -14.422], [0.453, 2.915, -14.441], [-1.604, 5.846, -14.481], [0.972, 4.404, -13.169], [0.061, 10.244, -13.13], [-1.565, 7.238, -12.877], [-0.014, 1.332, -12.343], [1.31, 7.501, -12.176], [2.664, 4.793, -11.877], [-1.525, 8.827, -11.688], [-1.51, 5.81, -11.629], [-0.056, 6.099, -10.755], [1.084, 4.8, -10.504], [1.968, 8.772, -9.723], [-0.021, 10.559, -9.499], [-0.303, 6.77, -9.203], [0.304, 3.762, -9.12], [-1.497, 8.534, -8.759], [0.039, 5.893, -7.591], [-0.074, 11.784, -7.301], [2.11, 7.314, -7.385], [-2.096, 6.924, -6.87], [0.0, 10.455, -5.194], [0.0, 4.554, -5.194], [2.078, 2.951, -5.194], [2.078, 8.852, -5.194], [4.156, 5.901, -3.117], [-2.078, 7.249, -3.117], [0.0, 5.901, -3.117], [2.078, 7.249, -3.117], [0.0, 10.455, -1.039], [0.0, 4.554, -1.039], [2.078, 2.951, -1.039], [2.078, 8.852, -1.039], [4.156, 5.901, 1.039], [-2.078, 7.249, 1.039], [0.0, 5.901, 1.039], [2.078, 7.249, 1.039], [0.0, 10.455, 3.117], [0.0, 4.554, 3.117], [2.078, 2.951, 3.117], [2.078, 8.852, 3.117], [4.156, 5.901, 5.194], [-2.078, 7.249, 5.194], [0.0, 5.901, 5.194], [2.078, 7.249, 5.194], [-0.001, 10.448, 7.251], [0.001, 4.545, 7.28], [2.077, 8.835, 7.278], [-2.076, 8.832, 7.278], [-0.0, 11.845, 9.258], [0.002, 5.836, 9.375], [-2.055, 7.225, 9.386], [2.057, 7.228, 9.387], [-2.118, 9.03, 11.265], [2.119, 9.033, 11.268], [-0.001, 10.514, 11.286], [0.001, 4.731, 11.55], [1.886, 2.719, 13.446], [-1.867, 2.715, 13.445], [-2.334, 5.852, 13.872], [2.296, 5.842, 13.866], [-0.021, 11.257, 13.816], [0.008, 3.226, 13.953], [2.294, 7.375, 15.029], [-2.292, 7.376, 15.031], [-0.011, 10.193, 15.38], [0.001, 4.509, 15.354], [-0.01, 7.371, 15.396], [-2.089, 5.901, 16.753], [2.074, 5.9, 16.762], [2.06, 8.758, 16.757], [-2.072, 8.766, 16.781], [-0.003, 2.902, 16.766], [-0.013, 11.752, 16.851], [-0.01, 8.898, 16.878], [-0.005, 5.786, 16.844], [0.002, 7.339, 18.298], [-0.001, 1.45, 18.301], [2.08, 4.396, 18.246], [-2.065, 4.386, 18.219], [0.001, 5.85, 19.772], [-0.021, 11.762, 19.833], [-2.087, 8.795, 19.748], [2.066, 8.837, 19.772], [-2.082, 5.816, 19.745], [2.066, 5.869, 19.801], [-0.014, 8.818, 19.78], [-0.01, 2.906, 19.855], [0.022, 4.417, 21.284], [-0.02, 10.295, 21.29], [-2.076, 7.265, 21.276], [2.095, 7.386, 21.347]]}}, {"contact_face": "(110)", "contact_strains_percent": [-1.1, -1.5], "area_angstrom2": 73.6, "formula": "Al18As35In18Nb39O47", "electron_barrier_eV": 0.81, "hole_barrier_eV": 0.55, "interface_energy_J_per_m2": -0.11, "rough_electron_barriers_at_the_semiconductors_upper_and_lower_faces_from_the_field_in_its_middle_eV": [0.94, 0.67], "k_mesh": [4, 4, 1], "largest_force_eV_per_angstrom": 0.063, "relaxation_settled": true, "thickest_mixed_layer_angstrom": 0.6, "contact_atoms": 86, "contact_atoms_over_3.6_angstrom_from_the_semiconductors": 60, "structure_from_the_learned_potential": {"lattice_angstrom": [[4.156, 5.901, 0.0], [-8.311, 5.901, 0.0], [-2.068, 3.035, 39.585]], "species": ["Nb", "Nb", "Nb", "O", "O", "O", "Nb", "Nb", "O", "O", "Nb", "O", "O", "O", "Nb", "O", "O", "O", "Nb", "Nb", "O", "Nb", "Nb", "O", "O", "Nb", "O", "Al", "O", "As", "Al", "Al", "As", "As", "As", "As", "In", "As", "In", "In", "Al", "Al", "Al", "As", "As", "As", "As", "As", "As", "In", "In", "In", "Al", "As", "Al", "As", "Al", "As", "As", "As", "As", "In", "In", "In", "Al", "As", "Al", "As", "Al", "As", "As", "As", "As", "In", "In", "In", "Al", "As", "Al", "As", "Al", "As", "As", "As", "As", "In", "In", "In", "Al", "Al", "As", "As", "Al", "As", "In", "As", "In", "In", "As", "O", "O", "O", "O", "Nb", "Nb", "O", "Nb", "O", "O", "Nb", "O", "O", "O", "Nb", "Nb", "Nb", "Nb", "O", "Nb", "O", "O", "O", "O", "O", "O", "O", "O", "Nb", "Nb", "Nb", "Nb", "Nb", "Nb", "O", "O", "O", "Nb", "Nb", "Nb", "O", "O", "O", "O", "O", "O", "Nb", "Nb", "Nb", "Nb", "Nb", "Nb", "O", "O", "O", "Nb", "Nb", "Nb"], "cartesian_positions_angstrom": [[-5.352, 5.174, -16.507], [-2.466, 6.19, -16.465], [-3.736, 10.013, -16.373], [-1.806, 4.104, -16.374], [-5.93, 7.088, -16.447], [-0.357, 9.085, -16.395], [0.244, 7.071, -16.296], [1.622, 3.016, -16.322], [3.642, 6.012, -16.352], [-3.159, 8.071, -16.384], [-1.096, 2.08, -16.276], [0.929, 5.082, -16.277], [-2.405, 10.708, -14.924], [0.337, 2.535, -14.863], [-3.057, 3.458, -14.832], [-1.271, 6.673, -14.789], [-3.93, 5.584, -14.74], [-5.182, 9.625, -14.705], [2.151, 5.722, -14.662], [-0.995, 2.014, -13.417], [-0.378, 9.185, -13.361], [0.237, 7.262, -13.331], [-2.395, 5.751, -13.327], [-1.69, 4.0, -13.296], [3.583, 5.853, -13.289], [-5.524, 4.894, -13.241], [0.844, 5.234, -13.078], [-4.539, 9.931, -12.978], [-2.838, 10.047, -12.434], [-5.836, 7.912, -11.956], [0.524, 5.451, -11.294], [-4.102, 6.284, -11.243], [-1.66, 7.006, -11.262], [1.9, 7.419, -11.242], [-4.219, 10.626, -9.537], [-4.243, 4.73, -9.318], [-6.006, 8.729, -9.362], [0.101, 4.31, -9.227], [-2.203, 9.026, -9.269], [-2.214, 3.098, -9.229], [-4.178, 11.722, -7.344], [0.04, 5.892, -7.286], [-4.159, 5.967, -7.197], [-2.042, 7.258, -7.305], [-6.257, 7.211, -7.257], [2.08, 7.257, -7.266], [-4.156, 4.554, -5.194], [-4.156, 10.455, -5.194], [0.0, 4.554, -5.194], [-2.078, 8.852, -5.194], [2.078, 2.951, -5.194], [-2.078, 2.951, -5.194], [-4.156, 5.901, -3.117], [-2.078, 7.249, -3.117], [4.156, 5.901, -3.117], [-6.233, 7.249, -3.117], [0.0, 5.901, -3.117], [2.078, 7.249, -3.117], [-4.156, 4.554, -1.039], [-4.156, 10.455, -1.039], [0.0, 4.554, -1.039], [-2.078, 8.852, -1.039], [2.078, 2.951, -1.039], [-2.078, 2.951, -1.039], [-4.156, 5.901, 1.039], [-2.078, 7.249, 1.039], [4.156, 5.901, 1.039], [-6.233, 7.249, 1.039], [0.0, 5.901, 1.039], [2.078, 7.249, 1.039], [-4.156, 4.554, 3.117], [-4.156, 10.455, 3.117], [0.0, 4.554, 3.117], [-2.078, 8.852, 3.117], [-6.233, 8.852, 3.117], [-2.078, 2.951, 3.117], [-4.156, 5.901, 5.194], [-2.078, 7.249, 5.194], [4.156, 5.901, 5.194], [-6.233, 7.249, 5.194], [0.0, 5.901, 5.194], [2.078, 7.249, 5.194], [-4.121, 10.429, 7.183], [-0.04, 4.582, 7.27], [-4.146, 4.562, 7.356], [-6.252, 8.896, 7.274], [-2.045, 8.809, 7.276], [-2.076, 2.911, 7.327], [-4.009, 11.703, 9.27], [-0.044, 5.953, 9.337], [-6.19, 7.306, 9.387], [2.151, 7.11, 9.39], [-4.141, 5.915, 9.499], [-2.133, 7.35, 9.477], [-2.678, 9.706, 10.692], [-0.044, 4.561, 11.288], [-2.187, 2.941, 11.352], [-6.363, 8.753, 11.605], [-4.374, 4.537, 11.613], [-3.25, 9.518, 12.75], [1.062, 7.082, 12.752], [-0.391, 1.781, 12.812], [-1.982, 5.947, 12.828], [-0.298, 6.049, 13.609], [-1.878, 10.038, 14.091], [-2.444, 3.325, 14.193], [-3.254, 5.246, 14.127], [-6.658, 6.133, 14.198], [-1.132, 8.08, 14.208], [-4.511, 9.135, 14.228], [3.042, 5.204, 14.255], [-3.963, 7.147, 14.246], [0.278, 4.229, 14.263], [0.885, 2.175, 14.256], [2.463, 7.229, 14.261], [-2.506, 7.715, 15.564], [-3.852, 11.531, 15.609], [0.926, 6.642, 15.624], [-1.089, 3.678, 15.642], [-4.58, 4.683, 15.643], [-5.967, 8.63, 15.708], [-3.847, 7.159, 17.215], [3.069, 5.194, 17.238], [-2.488, 3.225, 17.223], [-6.653, 6.16, 17.227], [0.271, 4.195, 17.234], [-1.117, 8.11, 17.182], [-3.221, 5.184, 17.202], [-4.521, 9.12, 17.107], [2.337, 7.152, 17.142], [-1.783, 10.09, 17.122], [0.91, 2.211, 17.116], [-0.32, 6.188, 17.215], [-3.166, 9.604, 18.672], [-0.445, 1.74, 18.695], [-1.797, 5.687, 18.696], [-5.211, 6.577, 18.687], [1.635, 4.762, 18.701], [0.258, 8.63, 18.687], [-6.634, 6.173, 20.179], [0.231, 4.188, 20.188], [-1.098, 8.134, 20.233], [3.087, 5.192, 20.185], [-2.511, 3.21, 20.199], [-3.851, 7.153, 20.213], [-1.751, 10.113, 20.147], [0.921, 2.223, 20.236], [-0.382, 6.174, 20.207], [-4.482, 9.139, 20.254], [2.363, 7.146, 20.263], [-3.254, 5.162, 20.13], [-5.928, 8.657, 21.658], [0.98, 6.651, 21.765], [-4.59, 4.671, 21.739], [-3.873, 11.636, 21.736], [-1.109, 3.652, 21.753], [-2.485, 7.657, 21.778]]}, "structure_relaxed_in_r2scan": {"lattice_angstrom": [[4.156, 5.901, 0.0], [-8.311, 5.901, 0.0], [-2.095, 3.09, 39.533]], "species": ["Nb", "Nb", "Nb", "O", "O", "O", "Nb", "Nb", "O", "O", "Nb", "O", "O", "O", "Nb", "O", "O", "O", "Nb", "Nb", "O", "Nb", "Nb", "O", "O", "Nb", "O", "Al", "O", "As", "Al", "Al", "As", "As", "As", "As", "In", "As", "In", "In", "Al", "Al", "Al", "As", "As", "As", "As", "As", "As", "In", "In", "In", "Al", "As", "Al", "As", "Al", "As", "As", "As", "As", "In", "In", "In", "Al", "As", "Al", "As", "Al", "As", "As", "As", "As", "In", "In", "In", "Al", "As", "Al", "As", "Al", "As", "As", "As", "As", "In", "In", "In", "Al", "Al", "As", "As", "Al", "As", "In", "As", "In", "In", "As", "O", "O", "O", "O", "Nb", "Nb", "O", "Nb", "O", "O", "Nb", "O", "O", "O", "Nb", "Nb", "Nb", "Nb", "O", "Nb", "O", "O", "O", "O", "O", "O", "O", "O", "Nb", "Nb", "Nb", "Nb", "Nb", "Nb", "O", "O", "O", "Nb", "Nb", "Nb", "O", "O", "O", "O", "O", "O", "Nb", "Nb", "Nb", "Nb", "Nb", "Nb", "O", "O", "O", "Nb", "Nb", "Nb"], "cartesian_positions_angstrom": [[-5.343, 5.127, -16.445], [-2.446, 6.162, -16.435], [-3.722, 9.993, -16.327], [-1.796, 4.079, -16.337], [-5.9, 7.051, -16.425], [-0.336, 9.039, -16.388], [0.252, 7.024, -16.311], [1.65, 2.995, -16.309], [3.686, 6.002, -16.328], [-3.12, 8.065, -16.354], [-1.036, 2.08, -16.304], [0.989, 5.058, -16.279], [-2.392, 10.652, -14.895], [0.357, 2.533, -14.857], [-3.056, 3.419, -14.81], [-1.213, 6.616, -14.813], [-3.891, 5.518, -14.746], [-5.133, 9.624, -14.675], [2.182, 5.682, -14.626], [-0.948, 1.956, -13.399], [-0.4, 9.139, -13.437], [0.182, 7.21, -13.351], [-2.359, 5.7, -13.298], [-1.684, 3.937, -13.27], [3.632, 5.824, -13.275], [-5.517, 4.882, -13.159], [0.886, 5.172, -13.082], [-4.498, 9.905, -12.946], [-2.808, 9.991, -12.364], [-5.851, 7.956, -11.967], [0.569, 5.422, -11.306], [-4.105, 6.376, -11.228], [-1.648, 7.013, -11.282], [1.921, 7.4, -11.242], [-4.219, 10.626, -9.516], [-4.266, 4.725, -9.36], [-6.03, 8.755, -9.363], [0.08, 4.322, -9.231], [-2.218, 9.008, -9.265], [-2.227, 3.092, -9.247], [-4.178, 11.729, -7.33], [0.035, 5.894, -7.28], [-4.172, 5.952, -7.214], [-2.052, 7.251, -7.303], [-6.26, 7.22, -7.264], [2.074, 7.268, -7.273], [-4.156, 4.554, -5.194], [-4.156, 10.455, -5.194], [0.0, 4.554, -5.194], [-2.078, 8.852, -5.194], [2.078, 2.951, -5.194], [-2.078, 2.951, -5.194], [-4.156, 5.901, -3.117], [-2.078, 7.249, -3.117], [4.156, 5.901, -3.117], [-6.233, 7.249, -3.117], [0.0, 5.901, -3.117], [2.078, 7.249, -3.117], [-4.156, 4.554, -1.039], [-4.156, 10.455, -1.039], [0.0, 4.554, -1.039], [-2.078, 8.852, -1.039], [2.078, 2.951, -1.039], [-2.078, 2.951, -1.039], [-4.156, 5.901, 1.039], [-2.078, 7.249, 1.039], [4.156, 5.901, 1.039], [-6.233, 7.249, 1.039], [0.0, 5.901, 1.039], [2.078, 7.249, 1.039], [-4.156, 4.554, 3.117], [-4.156, 10.455, 3.117], [0.0, 4.554, 3.117], [-2.078, 8.852, 3.117], [-6.233, 8.852, 3.117], [-2.078, 2.951, 3.117], [-4.156, 5.901, 5.194], [-2.078, 7.249, 5.194], [4.156, 5.901, 5.194], [-6.233, 7.249, 5.194], [0.0, 5.901, 5.194], [2.078, 7.249, 5.194], [-4.136, 10.426, 7.178], [-0.036, 4.562, 7.256], [-4.154, 4.557, 7.351], [-6.248, 8.881, 7.276], [-2.064, 8.796, 7.295], [-2.085, 2.911, 7.317], [-4.034, 11.696, 9.282], [-0.055, 5.951, 9.309], [-6.203, 7.299, 9.388], [2.136, 7.11, 9.367], [-4.138, 5.92, 9.494], [-2.124, 7.344, 9.501], [-2.707, 9.703, 10.693], [-0.06, 4.544, 11.262], [-2.2, 2.923, 11.337], [-6.332, 8.779, 11.565], [-4.379, 4.525, 11.607], [-3.234, 9.557, 12.781], [1.077, 7.056, 12.75], [-0.393, 1.805, 12.809], [-1.989, 5.96, 12.832], [-0.29, 6.054, 13.549], [-1.826, 10.054, 14.11], [-2.446, 3.309, 14.221], [-3.241, 5.26, 14.161], [-6.63, 6.159, 14.236], [-1.138, 8.078, 14.237], [-4.512, 9.17, 14.205], [3.052, 5.232, 14.276], [-3.96, 7.189, 14.287], [0.274, 4.244, 14.264], [0.921, 2.186, 14.223], [2.49, 7.255, 14.263], [-2.482, 7.672, 15.599], [-3.842, 11.586, 15.641], [0.953, 6.675, 15.676], [-1.102, 3.775, 15.648], [-4.576, 4.703, 15.689], [-5.961, 8.674, 15.72], [-3.85, 7.184, 17.231], [3.08, 5.219, 17.242], [-2.472, 3.265, 17.238], [-6.638, 6.193, 17.225], [0.287, 4.242, 17.212], [-1.102, 8.161, 17.197], [-3.172, 5.234, 17.175], [-4.574, 9.132, 17.172], [2.341, 7.185, 17.149], [-1.773, 10.127, 17.155], [0.985, 2.27, 17.168], [-0.342, 6.227, 17.181], [-3.164, 9.629, 18.684], [-0.421, 1.772, 18.694], [-1.792, 5.714, 18.706], [-5.239, 6.677, 18.688], [1.659, 4.748, 18.69], [0.283, 8.654, 18.683], [-6.631, 6.209, 20.177], [0.249, 4.232, 20.181], [-1.108, 8.163, 20.209], [3.085, 5.222, 20.174], [-2.482, 3.243, 20.18], [-3.846, 7.188, 20.203], [-1.765, 10.136, 20.167], [0.985, 2.29, 20.164], [-0.395, 6.21, 20.205], [-4.535, 9.152, 20.195], [2.358, 7.166, 20.23], [-3.196, 5.21, 20.182], [-5.94, 8.678, 21.649], [0.981, 6.68, 21.727], [-4.582, 4.706, 21.712], [-3.852, 11.626, 21.701], [-1.127, 3.724, 21.733], [-2.482, 7.679, 21.758]]}}], "notes_on_the_results": {"notes": ["at hole barriers under 0.09 eV the Fermi level is inside r²SCAN's own valence band, whose holes may hold the barrier up", "in 1 of its 2 cells the two crystals have mixed, so the interface isn't abrupt: the barrier there is that of the mixed layer found, and not of the contact's own crystal and face, and the interface energy includes the heat of that reaction, as far as this thin cell and short search let it go", "the search could add or remove atoms at the chemical potentials given, as if from a reservoir, and the interface energy includes what that gained; had the two crystals been their only source, with pure elements left over or the alloy's proportions shifted, the same cells would give 2.01 J/m², or less if those elements reacted in turn"]}, "run_times": ["structure search with the learned potential PET-MAD, 3 runs (98 to 157 atoms): 801 to 1,320 s each on 16 vCPUs (AMD EPYC).", "r²SCAN relaxation in our DFT code, 2 runs (98 to 157 atoms): 180 to 384 s each on 16 vCPUs (AMD EPYC, Intel Xeon).", "r²SCAN single point in our DFT code (98 atoms): 219 s on 16 vCPUs (AMD EPYC).", "r²SCAN single point in our DFT code (157 atoms): 314 s on 16 vCPUs (AMD EPYC)."]}